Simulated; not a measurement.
{"formula": "Pr(HF)(BF4)2F", "space_group": "P2_1/m", "property": "electronic permittivity and Born charges", "method": {"name": "HSE06 perturbation theory, with the ions held, on the structure from r²SCAN", "program": "our DFT code", "known_error": "In our tests of HSE06 on 19 crystals without moments, the electronic permittivity was typically 2% from the measured one, and at worst 35% too low, but no tested crystal was molecular or hydrogen-bonded or had 4f in the core."}, "notes": ["The indices and the reflectance, at normal incidence, hold well below the gap and above the vibrations, and the polarisability is by Clausius and Mossotti's relation. A single permittivity is a mean over directions, and the single index and the reflectance follow from the mean electronic permittivity. The principal indices are listed lowest first, and the birefringence is their spread.", "Tensors have x along a and y in the plane of a and b, and a Born tensor is that of the atom at its site's listed position, with a row for each direction of the field. An element's sites are numbered in the structure's order.", "The structure's stability wasn't tested in HSE06.", "The remaining notes are on the crystal's structure and ground state.", "Pr is calculated as trivalent, with its 4f electrons held in the core, so their moment and levels are left out. Its PAW file is pslibrary's, regenerated with an added f projector that was set by agreement with VASP.", "Pr's filled 4f level can really lie above the anions' bands, and narrow the gap greatly.", "The gap in r²SCAN is usually too narrow, unless a real 4f level lies inside it."], "values": {"electronic_permittivity": 1.94, "refractive_index": 1.39, "principal_refractive_indices": [1.387, 1.394, 1.395], "birefringence": 0.007, "reflectance_below_the_gap": 0.027, "electronic_polarisability_Å3_per_formula_unit": 9.77, "electronic_permittivity_tensor": [[1.93, 0, 0], [0, 1.94, 0], [0, 0, 1.94]], "born_charges_e": [{"site": "Pr", "mean": 3.94, "tensor": [[3.8, 0, 0.19], [0, 4.18, 0], [0.28, 0, 3.84]]}, {"site": "B1", "mean": 2.49, "tensor": [[2.57, 0, 0.02], [0, 2.56, 0], [-0.24, 0, 2.34]]}, {"site": "B2", "mean": 2.55, "tensor": [[2.46, 0, 0.12], [0, 2.58, 0], [-0.18, 0, 2.62]]}, {"site": "H", "mean": 0.8, "tensor": [[0.79, 0, -0.63], [0, 0.44, 0], [-0.4, 0, 1.17]]}, {"site": "F1", "mean": -1.28, "tensor": [[-1.12, -0.59, -0.52], [-0.65, -1.49, -0.7], [-0.54, -0.66, -1.24]]}, {"site": "F2", "mean": -0.99, "tensor": [[-1.39, 0, 0.58], [0, -0.57, 0], [0.56, 0, -1.0]]}, {"site": "F3", "mean": -0.82, "tensor": [[-0.6, 0, -0.06], [0, -0.6, 0], [-0.02, 0, -1.25]]}, {"site": "F4", "mean": -0.99, "tensor": [[-0.92, 0, -0.59], [0, -0.58, 0], [-0.54, 0, -1.48]]}, {"site": "F5", "mean": -0.93, "tensor": [[-1.4, 0, 0.37], [0, -0.52, 0], [0.41, 0, -0.88]]}, {"site": "F6", "mean": -0.79, "tensor": [[-0.99, 0, 0.47], [0, -0.47, 0], [0.39, 0, -0.91]]}, {"site": "F7", "mean": -0.99, "tensor": [[-0.61, 0.19, 0.13], [0.23, -1.37, -0.57], [0.21, -0.59, -1.0]]}, {"site": "F8", "mean": -1.0, "tensor": [[-0.99, -0.58, -0.1], [-0.59, -1.4, -0.21], [-0.06, -0.16, -0.61]]}]}, "structure": {"cell": {"a": 7.192, "b": 5.928, "c": 8.756, "beta": 112.88}, "sites": [["Pr", "2e", 0.2357, 0.25, 0.1582], ["B", "2e", 0.4219, 0.25, 0.8107], ["B", "2e", 0.739, 0.25, 0.5493], ["H", "2e", 0.9453, 0.25, 0.3636], ["F", "2a", 0, 0, 0], ["F", "2e", 0.2809, 0.25, 0.8868], ["F", "2e", 0.33, 0.25, 0.6428], ["F", "2e", 0.5757, 0.25, 0.3959], ["F", "2e", 0.9192, 0.25, 0.525], ["F", "2e", 0.9522, 0.25, 0.2561], ["F", "4f", 0.2695, 0.5575, 0.3605], ["F", "4f", 0.4527, 0.5573, 0.1322]], "relaxed_in": "r²SCAN", "starting_structure": "a calculated one from the Materials Project"}, "ground_state": {"method": "r²SCAN", "program": "our DFT code", "energy_above_hull_meV_per_atom": 0, "magnetic_order_without_4f_moments": "none"}, "run_times": {"this_property": ["Our DFT code, HSE06 single point (28 atoms, 8 k-points): 42 s on 16 vCPUs (AMD EPYC).", "Our DFT code, HSE06 DFPT permittivity and Born charges with their ground state (28 atoms, 8 k-points): 6.8 min on 16 vCPUs (AMD EPYC).", "Together these used 2.0 vCPU-hours."]}}